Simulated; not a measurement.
{"formula": "NiSe2", "space_group": "Pnnm", "property": "magnetic ordering temperature, exchange couplings and magnons", "method": {"name": "r²SCAN linear response, with a classical Monte Carlo", "program": "The DFT code and UppASD 6.0.2"}, "notes": ["These values belong to the calculated collinear order, which may well not be the real one, and another order would have others.", "The spins are turned slightly, with all the electrons free to relax, and the energy is mapped on E = −Σ J e·e over pairs of unit vectors, so a positive J favours parallel spins.", "The model leaves out anisotropy, which can hold a collinear order against a small gain.", "The Curie–Weiss temperature is much rougher than an ordering temperature, and can have the wrong sign where couplings compete.", "A coupling's neighbours are the number of such pairs that an atom of its first site has, on average.", "With the same couplings, quantum spins S would have mean-field and Curie–Weiss temperatures (S + 1)/S times as large as these classical ones.", "The remaining notes are on the crystal's structure and ground state.", "r²SCAN's large moments can open a gap in a chalcogenide or pnictide of Fe, Co or Ni that is really a metal, as FeSe is, though a real gap may also be over twice as wide.", "r²SCAN can choose the wrong magnetic order, or give one to a crystal that really has none."], "caution": "Some of these results are doubtful; see the notes after them.", "values": {"neel_temperature_K": null, "mean_field_temperature_K": null, "curie_weiss_temperature_K": -558, "model_keeps_the_order": false, "magnon_bandwidth_meV": null, "mean_spins_with_what_they_induce_μB": {"Ni": 1.54}, "chief_couplings": [{"pair": "Ni–Ni", "distance_Å": 3.74, "neighbours": 1, "spins": "opposed", "J_meV": -12.8}, {"pair": "Ni–Ni", "distance_Å": 3.74, "neighbours": 1, "spins": "parallel", "J_meV": -3.3}, {"pair": "Ni–Ni", "distance_Å": 4.33, "neighbours": 8, "spins": "75% opposed", "J_meV": -10.6}, {"pair": "Ni–Ni", "distance_Å": 6.05, "neighbours": 1, "spins": "parallel", "J_meV": -1.7}, {"pair": "Ni–Ni", "distance_Å": 6.05, "neighbours": 1, "spins": "opposed", "J_meV": 0.1}, {"pair": "Ni–Ni", "distance_Å": 6.2, "neighbours": 4, "spins": "half opposed", "J_meV": {"from": -7.6, "to": -5.3}}, {"pair": "Ni–Ni", "distance_Å": 6.84, "neighbours": 2, "spins": "parallel", "J_meV": -0.8}, {"pair": "Ni–Ni", "distance_Å": 6.84, "neighbours": 2, "spins": "opposed", "J_meV": 0.3}, {"pair": "Ni–Ni", "distance_Å": 6.84, "neighbours": 4, "spins": "parallel", "J_meV": -0.2}, {"pair": "Ni–Ni", "distance_Å": 7.12, "neighbours": 4, "spins": "half opposed", "J_meV": -3.9}, {"pair": "Ni–Ni", "distance_Å": 7.48, "neighbours": 2, "spins": "opposed", "J_meV": -3.8}]}, "structure": {"cell": {"a": 4.946, "b": 6.053, "c": 3.74}, "sites": [["Ni", "2a", 0, 0, 0], ["Se", "4g", 0.1948, 0.3817, 0]], "relaxed_in": "r²SCAN", "starting_structure": "a calculated one from the Materials Project"}, "ground_state": {"method": "r²SCAN", "program": "dft", "energy_above_hull_meV_per_atom": 0, "magnetic_order": "antiferromagnetic"}, "notes_on_the_results": {"notes": ["In this calculation it is an insulator, with a gap of 0.45 eV. That is judged on a k-mesh, between whose points so narrow a gap may close.", "All of one atom's couplings add up to: Ni +62.5 meV. In such a sum each counts as positive where it favours this order. The model fades them out between 7 and 14 Å, and each sum is of the faded ones, though the chief couplings are given whole. Pairs that the crystal's symmetry relates have different couplings in this order, which no Heisenberg model on a rigid lattice would give. One cause may be that the order strains the cell, so that the pairs' lengths differ from those listed by up to 0.07 Å. The couplings are therefore averaged, and then add up to: Ni +46.0 meV. In the model, parallel spins lie 95 meV per spin above this order, with the structure held.", "Cooled in UppASD, the model ends in a spiral or canted state, 11 meV per spin below this order. That gain is 31.9% of the cooled state's energy. In that state the Ni–Ni pairs at 4.33 Å that are opposed in this order have a mean cosine of −0.50, and the Ni–Ni pairs at 4.33 Å that are parallel in this order have a mean cosine of −0.50. That is for the averaged couplings. With those that were calculated, a small turn lowers this order's energy.", "In a classical Monte Carlo (UppASD) the cooled state orders at 176 K, against 262 K in mean field. Since that state isn't the collinear order that was calculated, neither of its temperatures is given as a value. Couplings from small turns may not hold so far from the calculated order, so they suggest only that turning some spins would lower it.", "The response is on a k-mesh of 72 points, with a smearing of 0.05 eV.", "For Cr, Mn, Fe and Ni, r²SCAN's couplings are usually too strong (judging by Alaei et al., arXiv:2504.15764). Classical spins order too low, which partly hides that in the temperature.", "The remaining notes are on the crystal's structure and ground state.", "A non-collinear magnetic order, of which none was calculated, is likely to be lower.", "In its magnetic order, a distortion strains the crystal by up to 0.4% and shifts atoms by up to 0.03 Å, which is averaged out in the structure that is given."]}, "run_times": {"this_property": ["r²SCAN single point (24 atoms, 36 k-points, spin-polarised, light settings): 36 s on 16 vCPUs (AMD EPYC).", "r²SCAN single point with exchange couplings (24 atoms, 72 k-points, spin-polarised): 8.9 min on 16 vCPUs (Intel Xeon).", "UppASD, classical Heisenberg Monte Carlo temperature scan with the model's ground state (8 spins and 888 couplings per cell, supercells of some thousands of spins): 3.2 min on 2 vCPUs (AMD EPYC).", "Together these used 2.6 vCPU-hours."]}}